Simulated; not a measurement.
{"formula": "Ag2HfS3", "space_group": "Cmce", "property": "dielectric response", "method": {"name": "r²SCAN perturbation theory, at 0 K", "program": "dft"}, "notes": ["In our tests on crystals that have gaps under 1.5 eV and no Pb or Bi, the electronic permittivity was up to 40% off.", "The indices and the reflectance, at normal incidence, hold well below the gap and above the vibrations, and the polarisability is by Clausius and Mossotti's relation. A single permittivity is a mean over directions, and the single index and the reflectance follow from the mean electronic permittivity. The principal indices are listed lowest first, and the birefringence is their spread.", "Tensors have x along a and y in the plane of a and b, and a Born tensor is that of the atom at its site's listed position, with a row for each direction of the field. An element's sites are numbered in the structure's order.", "The listed frequencies are harmonic, at Γ and transverse, with each degenerate set given once. Stability away from Γ wasn't calculated.", "The values leave out spin–orbit coupling.", "The remaining notes are on the crystal's structure and ground state.", "r²SCAN puts Cu's and Ag's filled d levels too high, so such a compound's gap is typically 0.6 to 1.1 eV too narrow, and can close."], "caution": "Some of these results are doubtful; see the notes after them.", "values": {"static_permittivity": 20.9, "electronic_permittivity": 8.99, "ionic_permittivity": 12.0, "refractive_index": 3.0, "principal_refractive_indices": [2.865, 3.042, 3.086], "birefringence": 0.22, "reflectance_below_the_gap": 0.25, "electronic_polarisability_Å3_per_formula_unit": 21.2, "static_permittivity_tensor": [[20.5, 0, 0], [0, 22.5, 0], [0, 0, 19.9]], "electronic_permittivity_tensor": [[8.21, 0, 0], [0, 9.25, 0], [0, 0, 9.52]], "born_charges_e": [{"site": "Ag1", "mean": 1.17, "tensor": [[0.83, 0, 0.15], [0, 1.47, 0], [0.19, 0, 1.21]]}, {"site": "Ag2", "mean": 1.2, "tensor": [[0.97, 0, 0], [0, 1.23, -0.02], [0, -0.06, 1.38]]}, {"site": "Hf", "mean": 5.86, "tensor": [[6.13, 0, 0], [0, 6.17, 0.23], [0, 0.31, 5.28]]}, {"site": "S1", "mean": -2.74, "tensor": [[-3.63, 0, 0], [0, -1.7, -0.93], [0, -0.61, -2.9]]}, {"site": "S2", "mean": -2.74, "tensor": [[-2.16, 0.72, -0.61], [0.85, -3.59, -0.47], [-0.64, -0.5, -2.49]]}], "infrared_active_frequencies_cm-1": [25, 46, 50, 51, 57, 64, 72, 85, 93, 97, 97, 110, 173, 179, 190, 205, 215, 220, 230, 230, 259, 268, 277, 286, 323, 339], "permittivity_that_each_adds": [0.32, 0.04, 0.83, 0.23, 0.0, 0.03, 0.32, 0.01, 0.0, 0.0, 0.03, 0.12, 2.75, 0.27, 3.14, 0.84, 0.27, 0.97, 0.65, 0.01, 1.02, 0.04, 0.01, 0.04, 0.0, 0.0], "other_optical_frequencies_cm-1": [7, 29, 34, 41, 45, 48, 50, 52, 55, 56, 57, 66, 73, 74, 77, 78, 93, 119, 121, 122, 126, 157, 185, 188, 196, 197, 226, 227, 244, 245, 248, 267, 267, 270, 274, 277, 295, 305, 308, 310, 328, 339, 340], "highest_polar_longitudinal_frequency_cm-1": 340}, "structure": {"cell": {"a": 11.469, "b": 6.66, "c": 12.773}, "sites": [["Ag", "8e", 0.25, 0.1003, 0.25], ["Ag", "8f", 0, 0.0245, 0.1842], ["Hf", "8d", 0.337, 0, 0], ["S", "8f", 0, 0.1137, 0.623], ["S", "16g", 0.174, 0.1727, 0.8962]], "relaxed_in": "r²SCAN", "starting_structure": "a measured one from the Crystallography Open Database"}, "ground_state": {"method": "r²SCAN", "program": "dft", "energy_above_hull_meV_per_atom": 7, "magnetic_order": "none"}, "notes_on_the_results": {"notes": ["The k-mesh may be coarse for the vibrations. It wasn't refined further, since a small error in their forces would change the static permittivity by under 4%.", "Of the 12.0 that the ions add to the mean permittivity, 3.14 comes from the vibration at 190 cm⁻¹ (kinetic energy 79% S and 12% Hf), 2.75 from that at 173 cm⁻¹ (75% S and 16% Hf) and 1.02 from that at 259 cm⁻¹ (84% S and 15% Hf). The lowest vibration that adds 0.1 or more is at 25 cm⁻¹ (41% Hf, 40% Ag and 19% S), and adds 0.32. The polar vibrations' mean frequency, weighted by what each adds and taken over inverse squares, is 95 cm⁻¹.", "The lowest optical vibration's kinetic energy is 79% Ag and 15% S, and the highest one's 100% S.", "The lowest frequency is too near zero to tell whether the crystal would distort, since for such a vibration a real one under 20 cm⁻¹ can't be told from an imaginary one.", "The structure's symmetry forbids piezoelectricity."], "on_the_method": {"known_error": "In our tests against measurements, in r²SCAN, electronic permittivities over 5, in transition metals' compounds, were typically 16% too high (12 crystals), and static ones from 20 to 40 were 16% off (20, mostly measured at room temperature)."}}, "run_times": {"this_property": ["r²SCAN DFPT Γ-point phonons, permittivity and Born charges with their ground state (24 atoms, 32 k-points, further k-points of its own for the field's response): 2.3 min on 16 vCPUs (AMD EPYC)."]}}